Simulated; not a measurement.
{"title": "Cl* → Cl(g), at a surface In atom on otherwise H-covered InN(0001)-2×2 with N adatoms", "sort": "desorption of a radical", "process": "epitaxy on InN from the vapour, or its doping, pretreatment or contamination", "equation": "Cl* → Cl(g)", "surface": "H-covered InN(0001)-2×2 with N adatoms: the face that ends in In, with one adatom over a hollow and one rest atom in each 2×2 unit. Each dangling bond bears H, except at the reacting site. The site is an adatom and the nearest rest atom (N and In), of which the first bears H and the second Cl. The step takes place at the second of those two atoms. In the equation, * marks a group on the surface.", "series": [{"series": "desorption of a radical, as the crystal changes (reaction: Cl* → Cl(g); face: (0001)-2×2 with N adatoms; cover of the other sites: H; other atom's group: H)", "what_changes": "the crystal", "here": "InN, at a surface In atom"}, {"series": "desorption of a radical, as the reaction changes (crystal: InN; face: (0001)-2×2 with N adatoms; cover of the other sites: H; other atom's group: H)", "what_changes": "the reaction", "here": "Cl* → Cl(g), at a surface In atom"}, {"series": "desorption of a radical, as the face changes (reaction: Cl* → Cl(g); crystal: InN; cover of the other sites: H; other atom's group: H)", "what_changes": "the face", "here": "(0001)-2×2 with N adatoms, at a surface In atom"}], "method": {"slab": "The slab has 8 atomic layers, and was built at the bulk's r²SCAN+rVV10 lattice constants. Its lowest two layers are held, as is the underside's ending of H on three dangling bonds in four and BF₃ on the fourth. The top's reconstruction and cover were chosen, and weren't tested against others. For this record DFT relaxed all but the 45 held atoms of the slab's 126 (In₄₈B₃N₅₁H₁₄ClF₉), in a periodic cell of 12.25 by 12.25 Å at 120° (1.30 nm²) that is 27.5 Å high.", "dft": "Plane-wave PAW DFT in our DFT code, with a cutoff of 570 eV (around which the plane waves fade out), a 2×2 mesh of k-points shifted from Γ by 0.5 and 0.5 of a step, Gaussian smearing of 0.02 eV and a dipole correction. Each gas is one molecule in a box, at the same cutoff. Structures were converged on r²SCAN+rVV10's own forces, to 0.03 eV/Å unless a doubt says otherwise, by our optimiser, in which a learned potential only chooses the next point. Each energy is then a single point with a search for lower electronic states, magnetic ones included. The values in HSE06-D3(BJ), rev-vdW-DF2 and RPBE are such single points on r²SCAN+rVV10's structures, and not those methods' own minima or saddles. RPBE has no dispersion term, so can put a state that dispersion binds, as it does a large adsorbed molecule, far too high.", "search": "Where a state's sites or forms were searched, that was done with the potential PET-MAD (PET-MAD-S 1.6, learned from r²SCAN without spin), with D3(BJ) added. DFT relaxed the lowest few, and its lowest is given, passing over any that were seen to have split or swapped atoms. A lower form may exist."}, "known_errors": ["Too few measurements were found to check this sort of step. Against the measured barrier to methyl's desorption from GaAs(001), whose face and coverage needn't be ours, r²SCAN+rVV10 was 0.37 eV too low (19% of its size). On the same structures the error was 0.26 eV (13%) in HSE06-D3(BJ), 0.36 eV (18%) in rev-vdW-DF2, 0.74 eV (38%) in RPBE.", "On our structures, mostly of non-metals, VASP's single points repeated 133 of r²SCAN+rVV10's barriers to 0.008 eV on average (1% of their mean size), and 159 reaction energies to 0.012 eV (1%). A finer k-mesh moved such values by under 0.01 eV on average (under 1%), and by 0.17 eV at most.", "Energies are electronic ones, extrapolated to no smearing, with no zero-point, thermal or entropy terms and no spin–orbit coupling. They hold for this slab and coverage, and the slab's size wasn't varied for this case."], "values": [{"quantity": "desorption energy", "definition": "The energy that it takes to break the In–Cl bond and carry the radical to the gas, with the surface relaxed before and after. No path between the two was calculated.", "eV": {"r²SCAN+rVV10": 4.05, "HSE06-D3(BJ)": 4.1, "rev-vdW-DF2": 3.77, "RPBE": 3.49}, "agreement": "The slab's 3 methods with dispersion agree on the sign, and span 0.33 eV, or 8% of r²SCAN+rVV10's value. RPBE, without dispersion, has the same sign as r²SCAN+rVV10."}], "notes": ["In HSE06-D3(BJ) the total moment of the state “the surface after” doesn't fit the number of electrons, since levels are partly filled over the k-points. A state with a gap may lie lower in that method."], "states": {"about": "All of these are r²SCAN+rVV10's, unless a key names another method. An atom's number is its place in the cell, and a bonded neighbour is any atom within about 1.3 times the sum of the covalent radii, which at a saddle can be a mere contact. Atoms' moments are Hirshfeld's. A slab's gap and edges are those of the whole thin slab at its k-points, surface states and underside included, so they aren't the material's own. Those points omit Γ, so they can overstate even the slab's gap, and serve only to compare states. The dipole is the whole cell's, and is positive where its positive end is on top.", "each": [{"state": "the surface before", "formula": "In₄₈B₃N₅₁H₁₄ClF₉", "forms_relaxed_by_dft": 2, "bonded_neighbours_Å": {"In3": "N17 2.12, N15 2.12, N13 2.12, Cl126 2.43", "Cl126": "In3 2.43"}, "bader_charges_e": {"In3": 1.58, "Cl126": -0.7}, "gap_eV": {"r²SCAN+rVV10": 1.15, "HSE06-D3(BJ)": 1.75}, "band_edges_from_the_vacuum_eV": {"r²SCAN+rVV10": {"highest_filled": -5.6, "lowest_empty": -4.46}, "HSE06-D3(BJ)": {"highest_filled": -5.99, "lowest_empty": -4.24}}, "dipole_e_Å": 1.51, "positions_Å": "In3 1.02 1.77 17.09; N13 2.03 0.02 16.45; N15 -1.00 1.77 16.45; N17 2.03 3.52 16.46; Cl126 1.01 1.75 19.52"}, {"state": "the surface after", "formula": "In₄₈B₃N₅₁H₁₄F₉", "forms_relaxed_by_dft": 2, "bonded_neighbours_Å": {"In3": "N13 2.07, N15 2.07, N17 2.07"}, "bader_charges_e": {"In3": 1.44}, "gap_eV": {"r²SCAN+rVV10": 0.0, "HSE06-D3(BJ)": 0.0}, "dipole_e_Å": 2.06, "positions_Å": "In3 1.02 1.77 16.78; N13 2.05 0.00 16.46; N15 -1.03 1.77 16.46; N17 2.05 3.54 16.47"}, {"state": "Cl in the gas", "formula": "Cl", "bonded_neighbours_Å": {"Cl1": "none"}, "bader_charges_e": {"Cl1": 0.0}, "moments_muB": {"molecule": 1.0, "Cl1": 1.0}}]}, "run_times": ["relaxations with the learned potential PET-MAD and D3(BJ), 2 runs (125 to 126 atoms): 27 to 31 s each on 8 vCPUs (AMD EPYC).", "r²SCAN+rVV10 relaxation in our DFT code, with the learned potential PET-MAD choosing the steps, 4 runs (125 to 126 atoms): 141 to 589 s each on 16 vCPUs (AMD EPYC, Intel Xeon).", "r²SCAN+rVV10 single point in our DFT code, with a search for lower electronic states, 4 runs (125 to 126 atoms): 159 to 477 s each on 16 vCPUs (AMD EPYC, Intel Xeon).", "rev-vdW-DF2 single point in our DFT code, with a search for lower electronic states, 2 runs (125 to 126 atoms): 138 to 260 s each on 16 vCPUs (AMD EPYC, Intel Xeon).", "RPBE single point in our DFT code, with a search for lower electronic states, 2 runs (125 to 126 atoms): 225 to 519 s each on 16 vCPUs (AMD EPYC, Intel Xeon).", "HSE06-D3(BJ) single point in our DFT code, with a search for lower electronic states (126 atoms): 1,431 s on 16 vCPUs (AMD EPYC).", "HSE06-D3(BJ) single point in our DFT code, with a search for lower electronic states (125 atoms): 591 s on 32 vCPUs (AMD EPYC).", "r²SCAN+rVV10 relaxation of a molecule in our DFT code, with the learned potential PET-MAD choosing the steps (1 atoms): 111 s on 8 vCPUs (AMD EPYC).", "r²SCAN+rVV10 single point of a molecule in our DFT code, with a search for lower electronic states (1 atoms): 141 s on 8 vCPUs (AMD EPYC).", "rev-vdW-DF2 single point of a molecule in our DFT code, with a search for lower electronic states (1 atoms): 153 s on 8 vCPUs (AMD EPYC).", "RPBE single point of a molecule in our DFT code, with a search for lower electronic states (1 atoms): 48 s on 8 vCPUs (AMD EPYC).", "HSE06-D3(BJ) single point of a molecule in our DFT code, with a search for lower electronic states (1 atoms): 50 s on 8 vCPUs (AMD EPYC).", "ωB97M-V single point of a molecule in our DFT code, with a search for lower electronic states (1 atoms): 233 s on 8 vCPUs (AMD EPYC)."]}